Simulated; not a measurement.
{"formula": "YbB2O4", "space_group": "Pbcn", "property": "optical response and colour of a metal", "method": {"name": "r²SCAN", "program": "dft", "known_error": "In our tests on 21 metals, its reflectance near 633 nm missed the measured one by 4 percentage points in the median, but by 19 to 28 in copper, TiN and AuAl₂, and in an earlier test by 38 in VN."}, "notes": ["The spectrum is that of independent particles, without local fields or spin–orbit coupling. The free electrons' damping isn't calculated, but taken as 0.1 eV. The transitions between bands are smeared by 0.1 eV, and their lifetimes, which would smooth peaks and dips, are left out.", "A reflectance is a flat surface's at normal incidence, and the colour is that of its mirror reflection in daylight. They and ε are means over polarisations. The film is free-standing and has that mean ε, and the sunlight is AM1.5G. The sphere is far smaller than the wavelength, and a value for a range is a mean over photon energy.", "Correlation, which makes the electrons of a narrow f band heavier, is left out, so the real plasma energies are probably lower. r²SCAN misplaces the f levels of Yb, so the transitions from or to them are unreliable.", "The remaining notes are on the crystal's structure and ground state.", "r²SCAN binds trivalent Yb too weakly, by about 0.6 eV for each Yb atom beyond its usual error, and divalent YbCl₂ by 0.4, in our tests against measurement."], "caution": "Some of these results are doubtful; see the notes after them.", "values": {"unscreened_plasma_energy_of_free_electrons_eV": null, "polarisation_of_plasmon_and_onset": "none, as they are those of the mean ε", "lowest_plasmon_eV": null, "interband_onset_eV": 1.18, "reflectance_percent": {"450 nm": 10, "550 nm": 8, "633 nm": 9, "650 nm": 11}, "permittivity_at_633_nm": {"ε1": 2.4, "ε2": 1.7}, "interband_ε2": {"0.5 eV": 0.42, "0.75 eV": 0.22, "1 eV": 0.2, "1.25 eV": 1.7, "1.5 eV": 2.4, "2 eV": 1.5, "3 eV": 0.93, "5 eV": 0.63}, "colour_CIELAB": {"L*": 35, "a*": 0, "b*": -4, "C*": 4}, "sunlight_absorbed_by_an_opaque_piece_percent": 88, "daylight_through_a_10_nm_film_percent": 88, "width_of_hyperbolic_range_eV": 0.0, "absorption_of_a_small_sphere_in_water_um2_per_um3": {"400 to 700 nm": 8.5, "700 to 1350 nm": 4.0}, "mean_interband_ε2_from_800_to_2500_nm": 0.95}, "structure": {"cell": {"a": 11.636, "b": 4.292, "c": 6.257}, "sites": [["Yb", "4c", 0, 0.2254, 0.25], ["B", "8d", 0.1927, 0.3277, 0.6281], ["O", "8d", 0.0867, 0.2268, 0.5917], ["O", "8d", 0.2082, 0.3497, 0.1508]], "relaxed_in": "r²SCAN", "starting_structure": "a guess, made by putting other elements into another crystal's structure, and relaxing or resizing it with learned potentials"}, "ground_state": {"method": "r²SCAN", "program": "dft", "energy_above_hull_meV_per_atom": 30, "magnetic_order": "none"}, "notes_on_the_results": {"notes": ["In this method it is a semimetal, whose few free carriers depend on how the Fermi level is smeared. Their plasma energy comes out about 0.4 eV (0.4 along a, 0.4 along b and 0.5 along c), which is too rough to count as a value, and the plasmon gets none either.", "Up to 8 eV, the mean ε₂ of the transitions between bands has local peaks of 2.6 at 1.4 eV, 1.8 at 2.7 eV, 0.71 at 5.1 eV and 0.61 at 6.8 eV. It first reaches 1 at 1.18 eV.", "Between 0.5 and 5 eV, a small sphere of it in water absorbs with its most prominent peak at 2.76 eV, where its cross-section for each volume is 13 μm² per μm³ and ε is 2.1 + 2.1i for the polarisation that absorbs most. The sphere's plasmon needs ε₁ near −3.5 and a small ε₂.", "The remaining notes are on the crystal's structure and ground state.", "r²SCAN puts ytterbium's filled 4f states too high, which often closes a gap. In that functional the crystal's electrons nearly fill whole bands, so the real one may well be a semiconductor.", "Spin–orbit coupling takes the ground state's density of states at the Fermi level from 0.09 to 2.66 per eV per atom. So large a change may come from a sharp peak, and is then unreliable."]}, "run_times": {"this_property": ["r²SCAN single point with independent-particle optics (28 atoms, 192 k-points, 96-point k-mesh for the optics, 231 bands, k·p interpolation between the k-points): 1.8 min on 16 vCPUs (AMD EPYC)."]}}